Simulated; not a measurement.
{"formula": "Zr6CuTe2", "space_group": "P-62m", "property": "phonon-limited electrical resistivity", "method": {"name": "Harmonic phonons and their coupling to the electrons by linear response in r²SCAN, without spin–orbit coupling, and then the Boltzmann equation, whose result our own script scales to the converged plasma energy", "program": "dft", "known_error": "In our tests it gave 0.35 to 1.6 times the measured resistivities of 37 compounds, and typically 0.85 times."}, "notes": ["The mesh of phonons stands for a supercell 11 Å wide. The electrons' smearing of 0.4 eV, with which the phonons were calculated, can hide a weak charge-density wave. For the sums over the Fermi surface, the phonons and their coupling were interpolated onto a much denser mesh.", "The resistivity that is given without an axis is the inverse of the conductivity's mean over directions, the mean free path is a mean too, and the plasma energy a root mean square.", "In our tests on 20 superconductors, λ in r²SCAN was typically 1.5 times the value inferred from experiment."], "values": {"resistivity_300K_microohm_cm": 59, "resistivity_by_axis_300K_microohm_cm": {"a": 260, "c": 23}, "resistivity_rise_300K_percent_per_K": 0.36, "resistivity_77K_microohm_cm": 8.8, "resistivity_of_8nm_wire_along_best_of_three_axes_300K_microohm_cm": 32, "current_weighted_mean_free_path_300K_nm": 6.9, "drude_lifetime_300K_fs": 17, "electronic_thermal_conductivity_by_wiedemann_franz_300K_W_per_m_K": 13, "plasma_energy_eV": 2.2, "plasma_energy_by_axis_eV": {"a": 1.0, "c": 3.5}, "root_mean_square_fermi_speed_1e6_m_per_s": 0.26, "states_of_both_spins_at_fermi_level_per_eV_per_atom": 0.56, "electron_phonon_coupling_lambda": 0.29, "transport_electron_phonon_coupling": 0.32, "phonon_energy_below_which_half_of_the_transport_coupling_lies_meV": 19, "phonon_energy_below_which_half_of_the_resistivity_at_77K_lies_meV": 16}, "structure": {"cell": {"a": 7.654, "c": 3.818}, "sites": [["Zr", "3f", 0.4078, 0, 0], ["Zr", "3g", 0.7604, 0, 0.5], ["Cu", "1a", 0, 0, 0], ["Te", "2d", "1/3", "2/3", 0.5]], "relaxed_in": "r²SCAN", "starting_structure": "a calculated one from the Alexandria database"}, "ground_state": {"method": "r²SCAN", "program": "dft", "energy_above_hull_meV_per_atom": 0, "magnetic_order": "none"}, "notes_on_the_results": {"notes": ["In μΩ cm, the resistivity is 1207 times the transport coupling, λ_tr, over the square of the plasma energy in eV, times 0.96 for how fully 300 K excites the phonons, and times 0.77 for the rest: the current favours the states that scatter least, and the bands change within kT of the Fermi level. The rise with temperature and the value at 77 K are by Ziman's formula, which at 77 K lay 10 to 80% above the full Boltzmann equation in our tests.", "The wire is a square one along c, the best of three directions at right angles, whose walls scatter every electron diffusely. Wires in other directions may differ: in our two tests on cubic metals, they gave up to 7% more in NiAl, and about twice as much in ReO₃.", "The mean free path isn't scaled to the converged plasma energy, and its convergence with the mesh for the Fermi surface wasn't checked. With an eighth of the points on the mesh for the Fermi surface, the resistivity comes out within 1%, and the wire's differs by 1%. The density of states on the mesh for the Fermi surface is 6% above the converged one, so λ is probably about as much too high. The figure that is given for the states at the Fermi level is the converged one, and not the mesh's. The phonons' own mesh wasn't refined. At q = (0, 0, 0.5) and q = (0.5, 0, 0.5) in the reciprocal axes of the cell that is given, where a distortion would double the primitive cell, the phonons are merely interpolated, so an instability there could be missed."]}, "run_times": {"this_property": ["r²SCAN single point, 2 runs (9 atoms): 12 s (54 k-points) and 39 s (637 k-points) on 4 vCPUs (Intel Xeon).", "r²SCAN relaxation (9 atoms, 250 k-points, 2 steps): 21 s on 4 vCPUs (Intel Xeon).", "r²SCAN DFPT electron–phonon coupling with its ground state, Boltzmann resistivity and Eliashberg equations (9 atoms, 324 k-points, 12-point q-mesh, 6,144-point fine k- and q-mesh): 14 min on 60 vCPUs (Intel Xeon).", "Together these used 14 vCPU-hours."]}}